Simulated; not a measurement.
{"formula": "Ac4PtSe3", "space_group": "Cmmm", "property": "band gap", "method": {"name": "HSE06, without phonons or spin–orbit coupling", "program": "dft", "known_error": "In our tests HSE06 closed several narrow gaps, of up to 0.3 eV, and an optical one of 0.75 eV. A zero can also be false where the real crystal has a lower symmetry."}, "notes": ["The calculation keeps the crystal's symmetry, so it could miss a gap that needs orbitals or charges to order, or atoms to pair."], "values": {"band_gap_eV": 0.0, "band_gap_with_spin_orbit_eV": null}, "structure": {"cell": {"a": 9.099, "b": 12.826, "c": 4.338}, "sites": [["Pt", "2a", 0, 0, 0], ["Ac", "4h", 0.2287, 0, 0.5], ["Ac", "4i", 0, 0.2489, 0], ["Se", "2b", 0.5, 0, 0], ["Se", "4f", 0.25, 0.25, 0.5]], "relaxed_in": "r²SCAN+rVV10", "starting_structure": "a calculated one from the Alexandria database"}, "ground_state": {"method": "r²SCAN+rVV10", "program": "dft", "energy_above_hull_meV_per_atom": 14, "band_gap_eV": 0.0, "band_gap_with_spin_orbit_eV": 0.0, "magnetic_order": "none"}, "notes_on_the_results": {"notes": ["HSE06 with spin–orbit coupling wasn't run, since so plain a metal would have no gap with it either."]}, "run_times": {"this_property": ["HSE06 single point with band energies (8 atoms, 54 k-points, bands at 12 k-points): 48 s on 32 vCPUs (Intel Xeon).", "HSE06 single point (8 atoms, 54 k-points): 31 s on 16 vCPUs (Intel Xeon).", "Together these used 34 vCPU-minutes."]}}